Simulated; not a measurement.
{"formula": "LiTi3O6", "space_group": "Cm", "property": "effective masses", "method": {"name": "r²SCAN+U without spin–orbit coupling or phonons, as the bare bands' conductivity masses, averaged over each edge's carriers at 300 K", "program": "The DFT code and BoltzTraP2 26.3.1"}, "notes": ["A carrier's mass is the harmonic mean over directions.", "The distance to the next band is the least at one k-point, among the states within 0.1 eV of the edge.", "The masses are averaged over magnetic domains.", "The moments are held in their order, which a real crystal may have lost at 300 K. Another order, even of nearly the same energy, can halve or double a heavy mass.", "Values are capped at 50 mₑ. A heavier mass is only rough, and the interpolation's noise can make it far too light.", "These masses can depend strongly on the U, and with the same U two codes differed by a quarter in one of our tests. Real carriers in such a crystal may hop as small polarons, which are left out.", "The remaining notes are on the crystal's structure and ground state.", "r²SCAN+U can choose the wrong magnetic order, or give one to a crystal that really has none.", "A U can give moments to a compound with one d electron that really has none, as it does the metal SrVO₃, and VO₂, whose ions really pair."], "caution": "Some of these results are doubtful; see the notes after them.", "values": {"electron_mass_mₑ": 4.0, "electron_masses_by_direction_mₑ": {"along b": 1.6, "at 31° from the normal to the ab plane": 13, "at 12° from [10−1]": 38}, "electron_density_of_states_mass_mₑ": 7.3, "effective_density_of_conduction_states_at_300_K_per_cm3": 4.9e+20, "distance_to_the_next_conduction_band_of_its_spin_eV": 0.15, "hole_mass_mₑ": 6.2, "hole_masses_by_direction_mₑ": {"along b": 2.5, "at 15° from [10−1]": 14, "at 34° from the normal to the ab plane": "over 50"}, "hole_density_of_states_mass_mₑ": 10, "effective_density_of_valence_states_at_300_K_per_cm3": 8.1e+20, "distance_to_the_next_valence_band_of_its_spin_eV": 2.71}, "structure": {"cell": {"a": 14.158, "b": 2.976, "c": 4.959, "beta": 92.81}, "sites": [["Li", "2a", 0, 0, 0], ["Ti", "2a", 0.1338, 0, 0.4153], ["Ti", "2a", 0.4355, 0, 0.469], ["Ti", "2a", 0.7815, 0, 0.9394], ["O", "2a", 0.011, 0, 0.6306], ["O", "2a", 0.2154, 0, 0.1379], ["O", "2a", 0.3552, 0, 0.748], ["O", "2a", 0.5552, 0, 0.2321], ["O", "2a", 0.6858, 0, 0.6237], ["O", "2a", 0.8866, 0, 0.2379]], "relaxed_in": "r²SCAN+U (U = 1.4 eV on Ti)", "starting_structure": "a calculated one from the Materials Project"}, "ground_state": {"method": "r²SCAN+U", "program": "dft", "energy_above_hull_meV_per_atom": 5, "magnetic_order": "antiferromagnetic"}, "notes_on_the_results": {"notes": ["Holes: 2.50 mₑ along b, 13.8 at 15° from [10−1] and 82 at 34° from the normal to the ab plane, with a harmonic mean of 6.19. Their density-of-states mass, with all bands and valleys, is 10.2 mₑ. At the edge's own wavevector, the next band of its spin lies 3.12 eV lower. Among the states within 0.1 eV of the edge, that vertical distance falls to about 2.71 eV.", "The gap of these bands, 0.56 eV, is well under HSE06's, 1.28, but HSE06 can overstate the gaps of such compounds, so either may be the nearer.", "The real crystal may be a metal, without these band edges.", "The magnetic cell is twice as large as the crystal's primitive cell. That folds the bands, so the next band can be the same one, brought from another wavevector.", "The remaining notes are on the crystal's structure and ground state.", "Against the structure on which the magnetic orders were first compared, the lowest one's relaxation shifts atoms by up to 0.06 Å."], "on_the_method": {"known_error": "We have no test on magnets or on bands as narrow as its electrons' and holes', whose masses depend strongly on the functional and the U, and whose real carriers often hop as small polarons."}}, "run_times": {"this_property": ["r²SCAN+U single point with band energies, 6 runs (20 atoms, 245 k-points, spin-polarised): from 35 s (bands at 123 k-points) to 2.8 min (bands at 320 k-points) on 16 vCPUs, summing to 11 min.", "BoltzTraP2, band interpolation and Boltzmann transport (20 atoms, 8 bands, 522 irreducible k-points): 9 s on 4 vCPUs (AMD EPYC).", "Together these used 2.8 vCPU-hours."]}}